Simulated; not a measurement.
{"formula": "TiIrAl", "space_group": "P6_3/mmc", "property": "optical response and colour of a metal", "method": {"name": "r²SCAN", "program": "dft", "known_error": "In our tests on 21 metals, its reflectance near 633 nm missed the measured one by 4 percentage points in the median, but by 19 to 28 in copper, TiN and AuAl₂, and in an earlier test by 38 in VN."}, "notes": ["The spectrum is that of independent particles, without local fields or spin–orbit coupling. The free electrons' damping isn't calculated, but taken as 0.1 eV. The transitions between bands are smeared by 0.1 eV, and their lifetimes, which would smooth peaks and dips, are left out.", "A reflectance is a flat surface's at normal incidence, and the colour is that of its mirror reflection in daylight. They and ε are means over polarisations. The film is free-standing and has that mean ε, and the sunlight is AM1.5G. The sphere is far smaller than the wavelength, and a value for a range is a mean over photon energy.", "These are the figures of the magnetic order that is given, and can change much with that order. The plasma energy and colour can be far off if the moments are false.", "The lowest plasmon is taken as the first energy at which ε₁ rises through zero with an ε₂ under 2, or under 5 if that zero is sharp. The strongest peak of energy loss can lie far higher. Over 8 eV ε₁ often grazes zero, so the plasmon can be many eV wide, and another zero could have counted. Its energy hasn't been tested against measurement."], "caution": "The crystal's structure or ground state is in some doubt; see the notes after the results.", "values": {"unscreened_plasma_energy_of_free_electrons_eV": 5.13, "least_unscreened_plasma_energy_over_polarisations_eV": 4.87, "polarisation_of_plasmon_and_onset": "along c", "lowest_plasmon_eV": 18.12, "interband_onset_eV": null, "reflectance_percent": {"450 nm": 58, "550 nm": 58, "633 nm": 63, "650 nm": 64}, "permittivity_at_633_nm": {"ε1": -8.6, "ε2": 22}, "interband_ε2": {"0.5 eV": 79, "0.75 eV": 54, "1 eV": 45, "1.25 eV": 41, "1.5 eV": 30, "2 eV": 21, "3 eV": 12, "5 eV": 8.6}, "plasmonic_quality_−ε1/ε2_at_633_nm": 0.39, "colour_CIELAB": {"L*": 81, "a*": 2, "b*": 2, "C*": 3}, "sunlight_absorbed_by_an_opaque_piece_percent": 35, "daylight_through_a_10_nm_film_percent": 22, "width_of_hyperbolic_range_eV": 0.0, "absorption_of_a_small_sphere_in_water_um2_per_um3": {"400 to 700 nm": 16, "700 to 1350 nm": 4.0}, "mean_interband_ε2_from_800_to_2500_nm": 48}, "structure": {"cell": {"a": 4.38, "c": 5.36}, "sites": [["Ti", "2a", 0, 0, 0], ["Ir", "2c", "1/3", "2/3", 0.25], ["Al", "2d", "1/3", "2/3", 0.75]], "relaxed_in": "r²SCAN", "starting_structure": "a calculated one from the Alexandria database"}, "ground_state": {"method": "r²SCAN", "program": "dft", "energy_above_hull_meV_per_atom": 106, "magnetic_order": "ferromagnetic", "kind_of_order_is_decided_in_this_method": false}, "notes_on_the_results": {"notes": ["The free electrons' plasma energy is 5.13 eV (4.9 across c and 5.6 along c). The plasmon is given for light polarised along c, where the crystal conducts best. That polarisation's ε₁ first rises through zero at 3.71 eV, but with an ε₂ of 10 that is too damped to count as a plasmon. The lowest zero that is sharp, or has little loss, is the plasmon at 18.12 eV.", "For light polarised along c, the ε₂ of the transitions between bands is already over 1 at 0.3 eV, the lowest energy that is looked at, so no onset is given. A clear window, in which it stays under 1 just above the plasmon, is looked for only where the plasmon lies under 5 eV.", "At 633 nm, depending on the polarisation, it reflects 60% across c and 69% along c, a contrast of 8 points by the unrounded values.", "The absorption of a small sphere of it in water has no strong, clear peak between 0.5 and 5 eV, but rises to 61 μm² per μm³ by 5 eV. The sphere's plasmon needs ε₁ near −3.5 and a small ε₂.", "From 7.07 eV to 7.37 eV, ε₁ is negative for one polarisation and positive for another, and that is the widest of several such stretches. But to count as hyperbolic it has to be larger in size than ε₂ in both, and no such range is 0.05 eV wide. Within that stretch it comes nearest at 7.24 eV, where ε is 0.33 + 6.2i across c and −1.6 + 2.5i along c.", "The remaining notes are on the crystal's structure and ground state.", "Another structure of this formula, one from OQMD in space group P-62m, lies 89 meV per atom below the crystal.", "The magnetic order is undecided, since the lowest states are too close to rank with confidence. DFT often gives a metal weak moments that the real one lacks, so this one's may not be real."]}, "run_times": {"this_property": ["r²SCAN single point with independent-particle optics (6 atoms, 12×12×12 k-mesh, 82 bands, k·p interpolation between the k-points, spin-polarised): 78 s on 4 vCPUs (Intel Xeon)."]}}